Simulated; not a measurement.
{"formula": "MnSbS2", "space_group": "R-3m", "property": "optical response and colour of a metal", "method": {"name": "r²SCAN", "program": "dft", "known_error": "In our tests on 21 metals, its reflectance near 633 nm missed the measured one by 4 percentage points in the median, but by 19 to 28 in copper, TiN and AuAl₂, and in an earlier test by 38 in VN."}, "notes": ["The spectrum is that of independent particles, without local fields or spin–orbit coupling. The free electrons' damping isn't calculated, but taken as 0.1 eV. The transitions between bands are smeared by 0.1 eV, and their lifetimes, which would smooth peaks and dips, are left out.", "A reflectance is a flat surface's at normal incidence, and the colour is that of its mirror reflection in daylight. They and ε are means over polarisations. The film is free-standing and has that mean ε, and the sunlight is AM1.5G. The sphere is far smaller than the wavelength, and a value for a range is a mean over photon energy. The dip is the lowest clear local minimum from 390 to 750 nm, and its place is only rough.", "These are the figures of the magnetic order that is given, and can change much with that order. The plasma energy and colour can be far off if the moments are false.", "The lowest plasmon is taken as the first energy at which ε₁ rises through zero with an ε₂ under 2, or under 5 if that zero is sharp. The strongest peak of energy loss can lie far higher. Over 8 eV ε₁ often grazes zero, so the plasmon can be many eV wide, and another zero could have counted. Its energy hasn't been tested against measurement.", "The remaining notes are on the crystal's structure and ground state.", "Without a U, r²SCAN can turn an insulating sulfide or selenide with moments into a metal, as r²SCAN did GaV₄S₈ in our tests, though most such metals had no gap in HSE06 either.", "r²SCAN can give a metal moments that are too large, or that the real one lacks, and can choose the wrong order."], "structure": {"cell": {"a": 3.503, "c": 24.198}, "sites": [["Mn", "3a", 0, 0, 0], ["Sb", "3b", 0, 0, 0.5], ["S", "6c", 0, 0, 0.3889]], "relaxed_in": "r²SCAN", "starting_structure": "a calculated one from the Alexandria database"}, "values": {"unscreened_plasma_energy_of_free_electrons_eV": 5.16, "least_unscreened_plasma_energy_over_polarisations_eV": 3.88, "polarisation_of_plasmon_and_onset": "across c", "lowest_plasmon_eV": 19.39, "interband_onset_eV": null, "reflectance_percent": {"450 nm": 46, "550 nm": 48, "633 nm": 54, "650 nm": 53}, "permittivity_at_633_nm": {"ε1": -2.2, "ε2": 11}, "dip_in_reflectance": {"wavelength_nm": 410, "reflectance_percent": 40}, "interband_ε2": {"0.5 eV": 51, "0.75 eV": 25, "1 eV": 12, "1.25 eV": 11, "1.5 eV": 13, "2 eV": 10, "3 eV": 8.6, "5 eV": 5.2}, "plasmonic_quality_−ε1/ε2_at_633_nm": 0.2, "colour_CIELAB": {"L*": 76, "a*": 1, "b*": 4, "C*": 4}, "sunlight_absorbed_by_an_opaque_piece_percent": 41, "daylight_through_a_10_nm_film_percent": 39, "width_of_hyperbolic_range_eV": 0.0, "absorption_of_a_small_sphere_in_water_um2_per_um3": {"400 to 700 nm": 24, "700 to 1350 nm": 7.9}, "mean_interband_ε2_from_800_to_2500_nm": 19}, "ground_state": {"method": "r²SCAN", "program": "dft", "energy_above_hull_meV_per_atom": 144, "magnetic_order": "ferromagnetic"}, "notes_on_the_results": {"notes": ["The free electrons' plasma energy is 5.16 eV (5.7 across c and 3.9 along c). The plasmon is given for light polarised across c, where the crystal conducts best. That polarisation's ε₁ first rises through zero at 5.38 eV, but with an ε₂ of 3.2 that is too damped to count as a plasmon. With such a loss a zero counts only if its width is under a fifth of its energy, and this one's width is more than that energy. The lowest zero that is sharp, or has little loss, is the plasmon at 19.39 eV.", "For light polarised across c, the ε₂ of the transitions between bands is already over 1 at 0.3 eV, the lowest energy that is looked at, so no onset is given. A clear window, in which it stays under 1 just above the plasmon, is looked for only where the plasmon lies under 5 eV.", "At 633 nm, by axis, ε is −7.9 + 11i across c and 9.2 + 10i along c. Depending on the polarisation, it reflects 62% across c and 37% along c, a contrast of 25 points.", "The absorption of a small sphere of it in water has no strong, clear peak between 0.5 and 5 eV, but rises to 80 μm² per μm³ by 5 eV. The sphere's plasmon needs ε₁ near −3.5 and a small ε₂.", "From 1.31 eV to 3.96 eV, ε₁ is negative for one polarisation and positive for another, and that is the widest of several such stretches. But to count as hyperbolic it has to be larger in size than ε₂ in both, and no such range is 0.05 eV wide. Within that stretch it comes nearest at 2.00 eV, where ε is −7.5 + 10i across c and 9.3 + 11i along c."]}, "run_times": {"this_property": ["r²SCAN single point with independent-particle optics (4 atoms, 3,136 k-points, 55 bands, k·p interpolation between the k-points, spin-polarised): 29 s on 16 vCPUs (AMD EPYC)."]}}